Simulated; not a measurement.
{"formula": "CsK2HgCl5", "space_group": "Immm", "property": "effective masses", "method": {"name": "r²SCAN+rVV10 without spin–orbit coupling or phonons, as the bare bands' conductivity masses, averaged over each edge's carriers at 300 K", "program": "The DFT code and BoltzTraP2 26.3.1", "known_error": "In our tests against HSE06 with spin–orbit coupling, r²SCAN's mean masses were 8% off for the electrons of 12 semiconductors and 13% off for the holes of nine, which were mostly too light."}, "notes": ["A carrier's mass is the harmonic mean over directions.", "The distance to the next band is the least at one k-point, among the states within 0.1 eV of the edge.", "Spin–orbit coupling on its heavy atoms can change the masses markedly.", "Values are capped at 50 mₑ. A heavier mass is only rough, and the interpolation's noise can make it far too light.", "Coordinates of k are in the reciprocal axes of the conventional cell.", "The remaining notes are on the crystal's structure and ground state.", "The gap of a halide in r²SCAN+rVV10 is typically 25 to 35% too narrow, by our tests."], "structure": {"cell": {"a": 5.122, "b": 7.439, "c": 14.842}, "sites": [["Cs", "2a", 0, 0, 0], ["K", "4j", 0.5, 0, 0.295], ["Hg", "2c", 0.5, 0.5, 0], ["Cl", "2d", 0.5, 0, 0.5], ["Cl", "8l", 0, 0.2457, 0.3673]], "relaxed_in": "r²SCAN+rVV10", "starting_structure": "a calculated one from the Alexandria database"}, "values": {"electron_mass_mₑ": 0.75, "electron_masses_by_direction_mₑ": {"along a": 0.5, "along b": 0.82, "along c": 1.3}, "electron_density_of_states_mass_mₑ": 0.76, "effective_density_of_conduction_states_at_300_K_per_cm3": 1.7e+19, "conduction_bottom_at": "Γ", "distance_to_the_next_conduction_band_eV": 2.77, "hole_mass_mₑ": 1.2, "hole_masses_by_direction_mₑ": {"along a": 0.45, "along b": 2.8, "along c": "over 50"}, "hole_density_of_states_mass_mₑ": 3.4, "effective_density_of_valence_states_at_300_K_per_cm3": 1.6e+20, "valence_top_at": "zone-boundary point k = (0.5, 0.5, 0)", "distance_to_the_next_valence_band_eV": 0.29}, "ground_state": {"method": "r²SCAN+rVV10", "program": "dft", "energy_above_hull_meV_per_atom": 26, "magnetic_order": "none"}, "notes_on_the_results": {"notes": ["Holes, whose edge lies at the zone-boundary point k = (0.5, 0.5, 0): 0.45 mₑ along a, 2.80 along b and 360 along c, with a harmonic mean of 1.15. Their density-of-states mass, with all bands and valleys, is 3.37 mₑ. At the edge's own wavevector, the next band lies 0.61 eV lower. Among the states within 0.1 eV of the edge, that vertical distance falls to about 0.29 eV."]}, "run_times": {"this_property": ["r²SCAN+rVV10 single point with band energies (9 atoms, 45 k-points, bands at 42 k-points): 9 s on 4 vCPUs (AMD EPYC).", "r²SCAN+rVV10 single point with band energies, 5 runs (9 atoms, 45 k-points): from 10 s (bands at 219 k-points) to 27 s (bands at 253 k-points) on 16 vCPUs (Intel Xeon), summing to 76 s.", "BoltzTraP2, band interpolation and Boltzmann transport (9 atoms, 3 bands, 717 irreducible k-points): 19 s on 4 vCPUs (AMD EPYC).", "Together these used 22 vCPU-minutes."]}}